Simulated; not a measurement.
{"fragment": "CH2C(C)C(C)CHCHCC", "formula": "C9H4", "face": "Ru(0001)", "about": "Part of a network of reactions for the thermal atomic layer deposition of Ru on itself. The slab was cut from the crystal at rev-vdW-DF2's lattice (a = 2.711, c = 4.276 Å), and is 6.4 Å thick, with its lowest 50% of atoms held. In rev-vdW-DF2's tests of this slab with Cl, CO and an adatom, a finer k-mesh than the energies' moved an energy of adsorption by up to 0.01 eV (0.5%), a wider cell (where the site was the same) by 0.01 eV (0.6%), and more held layers by 0.07 eV (3.3%), where the percentages are of those energies' mean size.", "method": "Plane-wave PAW DFT. rev-vdW-DF2 made the structures and vibrations, from starts that learned potentials proposed, and r²SCAN+rVV10, optB88-vdW and RPBE are single points on those structures. optB88-vdW is close kin to rev-vdW-DF2, so their agreement shows little, and RPBE has no dispersion, so it binds large fragments too weakly. A star marks what is adsorbed. Each fragment is alone in its cell on a clean face, where a film that grows is crowded and rough. Energies are electronic, with no zero-point energy unless they say so. The slab is Ru64, with its lowest 32 atoms held, in a cell of 1.02 nm² by 25 Å, with a dipole correction. Its k-mesh is 2×2 shifted for structures and 3×3 shifted for energies, which are extrapolated from a Gaussian smearing of 0.2 eV. Each energy had a search for lower electronic states. rev-vdW-DF2's also tested for a magnet, and the other methods have spin only where it found one. Free molecules and solids were relaxed in rev-vdW-DF2 too, in cells and meshes of their own, and each method has one cutoff for them and the slab. Atoms count as bonded within 1.22 times the sum of their covalent radii plus 0.1 Å, and hollows of different stacking aren't told apart. Wavenumbers are with the slab held still, so by the reduced mass the stretch of a bond to one of its atoms is too low, by up to about half where that atom is much the lighter.", "search": "The learned potential PET-MAD relaxed 112 starts, which were made by docking it at random sites. It then tried 96 changes to the lowest. Another learned potential relaxed 144 more starts. DFT relaxed 5 of the proposed structures.", "known_errors": ["Against 9 binding energies of H, O and small molecules on Ru, Rh and Ir, derived from measurements, the mean absolute error was 0.33 eV (29% of the mean size) in rev-vdW-DF2, 0.49 (43%) in r²SCAN+rVV10, 0.33 (29%) in optB88-vdW and 0.29 (25%) in RPBE. In rev-vdW-DF2, all of them were too strong. RPBE's error is mostly that of NH₃ and two alkanes, which it binds too weakly or not at all. In rev-vdW-DF2, 7 differences between them of over 0.2 eV (0.61 on average) were 25% off, and 100% had the right sign. So rev-vdW-DF2 missed our pass mark (0.2 eV and 25%, with differences under 50% off and 85% right in sign). Trends between faces are barely tested. No measured case had a halogen, a precursor or a large ligand, or was on Mo or a compound.", "A random 75 early fragments were searched again, about three times as hard and from another seed. In rev-vdW-DF2 that found a state over 0.1 eV lower (3% of a mean formation energy) in 6 of them, by at most 0.8 eV. The larger ones among them had had about 50 to 65 starts on PET-MAD, where later ones have 112."], "first_starts_that_became_something_else_on_PET-MAD": {"CH2C(C)CCCHCHCC*": 5, "CH2CCC(C)CHCHCC*": 4, "cyclo[C(C)C(CH2)CC(C)CHCH]*": 3, "cyclo[C(C(C)(CH2))CCCCHCH]*": 2, "others": 10}, "formation_energy_eV": {"reaction": "9 CH4(g) → CH2C(C)C(C)CHCHCC* + 16 H2(g)", "rev-vdW-DF2": 9.2, "r²SCAN+rVV10": 10.28, "optB88-vdW": 9.46, "RPBE": 12.29, "range": "3.09 eV, 30% of their mean size (1.08 eV without RPBE)", "signs": "agree"}, "in_rev-vdW-DF2": {"bonded": "C to 3 Ru (×3); C to 2 Ru; C to 1 Ru (×3)", "bonds_to_the_slab_Å": {"C1–Ru(s)": [1.93, 2.13, 2.18], "C2–Ru(s)": [2.15, 2.33], "C7–Ru(s)": [2.3], "C8–Ru(s)": [2.01, 2.02, 2.11], "C9–Ru(s)": [2.21], "C10–Ru(s)": [1.99, 1.99, 2.12], "C11–Ru(s)": [2.29]}, "own_bonds_Å": {"C1–C2": 1.35, "C2–C3": 1.44, "C3–C5": 1.35, "C5–C7": 1.48, "C7–C8": 1.43, "C7–C9": 1.5, "C9–C10": 1.45, "C9–C11": 1.42}, "bader_charge_e": -1.73, "bader_charges_e": {"C1": -0.48, "C2": -0.29, "C3": 0.03, "C5": 0.0, "C7": -0.06, "C8": -0.48, "C9": -0.05, "C10": -0.49, "C11": -0.13}, "work_function_eV": {"clean": 5.3, "with_it": 4.59}, "d_band_centre_of_the_bonded_atoms_when_clean_eV": -1.46, "largest_move_of_a_slab_atom_Å": 0.17, "wavenumbers_cm-1": "132 200 211 234 259 297 307 325 336 363 407 457 485 522 566 602 613 617 714 722 762 805 881 917 945 987 1055 1152 1204 1279 1293 1341 1427 1504 1581 3035 3040 3060 3122", "poses_and_their_eV_above_it_on_the_structures_mesh": [["C to 3 Ru (×3); C to 2 Ru; C to 1 Ru (×3)", 0.0], ["C to 3 Ru (×3); C to 2 Ru; C to 1 Ru (×3)", 0.03], ["C to 3 Ru (×3); C to 1 Ru (×4)", 0.13], ["C to 3 Ru (×3); C to 1 Ru", 0.47], ["C to 3 Ru (×3); C to 1 Ru", 0.56]], "structure_Å": "C1 0.00 0.00 1.36; C2 -0.16 -1.27 1.80; C3 -0.33 -1.94 3.07; H4 -0.73 -1.33 3.89; C5 -0.04 -3.24 3.25; H6 -0.22 -3.73 4.21; C7 0.62 -4.02 2.19; C8 0.04 -5.02 1.34; C9 2.12 -4.01 2.12; C10 2.67 -5.05 1.28; C11 2.96 -2.90 2.39; H12 2.52 -1.99 2.81; H13 4.00 -3.08 2.64; Ru(s) -1.38 -1.07 0.04; Ru(s) 1.37 -1.00 0.06; Ru(s) 0.01 1.44 0.06; Ru(s) 0.03 -3.33 0.08; Ru(s) 1.34 -5.82 0.02; Ru(s) -1.38 -5.73 0.11; Ru(s) 2.75 -3.27 0.14; Ru(s) 4.13 -5.72 0.09"}, "run_times": ["a search for a fragment's poses with the learned potential PET-MAD (77 atoms): 876 s on 16 vCPUs (AMD EPYC).", "relaxations with a learned potential, and not DFT (77 atoms): 23 s on one shared H100.", "rev-vdW-DF2 relaxation of a slab, 6 runs (64 to 77 atoms): 29 to 169 s each on 16 vCPUs (AMD EPYC).", "rev-vdW-DF2 single point on a slab, with a search for lower electronic states, 3 runs (64 to 77 atoms): 18 to 464 s each on 16 vCPUs (AMD EPYC).", "r²SCAN+rVV10 single point on a slab, with a search for lower electronic states, 2 runs (64 to 77 atoms): 115 to 251 s each on 16 vCPUs (AMD EPYC).", "optB88-vdW single point on a slab, with a search for lower electronic states, 2 runs (64 to 77 atoms): 35 to 93 s each on 16 vCPUs (AMD EPYC).", "RPBE single point on a slab, with a search for lower electronic states, 2 runs (64 to 77 atoms): 31 to 68 s each on 16 vCPUs (AMD EPYC).", "rev-vdW-DF2 force constants of an adsorbate by finite differences in the DFT code, 3 runs (77 atoms): 504 to 741 s each on 16 vCPUs (AMD EPYC)."]}